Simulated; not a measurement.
{"formula": "C2H3CuN4", "space_group": "P2_1/c", "property": "Seebeck coefficient against doping and temperature", "of": {"carriers": "electrons"}, "method": {"name": "Boltzmann equation at a constant relaxation time, on HSE06's bands with spin–orbit coupling, as our own script fitted them to its levels and r²SCAN's", "program": "The DFT code and BoltzTraP2 26.3.1", "known_error": "In our only tests with gaps over 1 eV in r²SCAN, on three oxides and TiCoSb, whose gaps reach 2.2 eV, it fell short of all 14 measured coefficients, typically by a third. Our checks add no k-points between the lines that a note describes, so a value can occasionally be off by several times what they show, above all where many bands cross near an edge, as in a supercell."}, "notes": ["Each mass is that of one parabolic band with as many electrons and the same conductivity or Seebeck coefficient.", "The values without an axis are for grains of all orientations side by side. In so low a symmetry the axes are the conductivity's principal ones, which are found anew at each doping and temperature.", "While one sign of carrier conducts, the coefficient depends on how the relaxation time changes with energy, and not on its length. The second set of values has scattering in proportion to the density of states, which in doped crystals missed measurements by more, nearly always falling short, and sometimes had the wrong sign.", "The highest power factor is sought among the dopings of 10¹⁷ to 10²¹ per cm³ that give the coefficient the carriers' own sign, and leave the Fermi level within 0.5 eV of the gap.", "Doping only moves the Fermi level in the static crystal's bands, which is crude at 10²¹ per cm³. Phonon drag and polarons are left out, and whether the crystal can be so doped or so heated isn't calculated.", "The remaining notes are on the crystal's structure and ground state.", "The gap in r²SCAN+rVV10 is typically 20 to 30% too narrow, by our tests."], "values": {"net_doping_per_cm3": [1e+18, 1e+19, 1e+20, 1e+21], "seebeck_coefficient_microvolt_per_K": {"300 K": [-599, -401, -211, -58], "600 K": [-679, -481, -285, -102], "900 K": [-720, -521, -324, -133]}, "seebeck_coefficient_with_scattering_by_density_of_states_microvolt_per_K": {"300 K": [-547, -350, -166, -40], "600 K": [-644, -446, -253, -96], "900 K": [-700, -502, -306, -132]}, "seebeck_coefficient_by_axis_microvolt_per_K": {"best conducting": {"300 K": [-605, -408, -218, -71], "600 K": [-692, -494, -298, -115], "900 K": [-732, -534, -336, -142]}, "second": {"300 K": [-602, -404, -210, -24], "600 K": [-656, -458, -259, -57], "900 K": [-685, -487, -288, -90]}, "third": {"300 K": [-559, -362, -175, -72], "600 K": [-668, -471, -278, -122], "900 K": [-733, -535, -339, -164]}}, "conductivity_over_relaxation_time_1e18_per_ohm_m_s": {"300 K": [0.02, 0.2, 1.9, 15], "600 K": [0.017, 0.17, 1.7, 14], "900 K": [0.015, 0.15, 1.5, 13]}, "conductivity_over_relaxation_time_by_axis_1e18_per_ohm_m_s": {"best conducting": {"300 K": [0.034, 0.34, 3.3, 30], "600 K": [0.031, 0.31, 3.1, 28], "900 K": [0.029, 0.29, 2.9, 27]}, "second": {"300 K": [0.02, 0.2, 2.0, 13], "600 K": [0.016, 0.16, 1.5, 10], "900 K": [0.012, 0.12, 1.2, 8.3]}, "third": {"300 K": [0.0071, 0.07, 0.6, 3.7], "600 K": [0.0048, 0.048, 0.45, 3.8], "900 K": [0.0043, 0.043, 0.42, 3.9]}}, "fermi_level_above_the_conduction_band_bottom_eV": {"300 K": [-0.12, -0.06, 0.01, 0.14], "600 K": [-0.29, -0.17, -0.05, 0.13], "900 K": [-0.48, -0.3, -0.12, 0.11]}, "conductivity_mass_in_electron_masses": {"300 K": [1.4, 1.4, 1.4, 1.8], "600 K": [1.7, 1.7, 1.7, 2.0], "900 K": [1.9, 1.9, 1.9, 2.1]}, "seebeck_mass_in_electron_masses": {"300 K": [2.3, 2.3, 2.3, 2.0], "600 K": [2.1, 2.1, 2.1, 1.8], "900 K": [1.9, 1.9, 1.9, 1.7]}, "highest_power_factor_over_relaxation_time_1e10_W_per_m_K2_s": {"300 K": 9.5, "600 K": 18, "900 K": 25}, "doping_at_that_power_factor_per_cm3": {"300 K": 2e+20, "600 K": 4e+20, "900 K": 6e+20}, "seebeck_coefficient_at_that_power_factor_microvolt_per_K": {"300 K": -151, "600 K": -171, "900 K": -176}, "gap_of_these_bands_eV": 3.82}, "structure": {"cell": {"a": 3.427, "b": 10.279, "c": 10.35, "beta": 97.38}, "sites": [["Cu", "4e", 0.1331, 0.1153, 0.3918], ["C", "4e", 0.0484, 0.1209, 0.7762], ["C", "4e", 0.2535, 0.2462, 0.1451], ["N", "4e", 0.0335, 0.0582, 0.6642], ["N", "4e", 0.1651, 0.1457, 0.5772], ["N", "4e", 0.1814, 0.2445, 0.7701], ["N", "4e", 0.3865, 0.134, 0.0929], ["H", "4e", 0.0371, 0.5771, 0.6368], ["H", "4e", 0.472, 0.6529, 0.4853], ["H", "4e", 0.4399, 0.5819, 0.3387]], "relaxed_in": "r²SCAN+rVV10", "starting_structure": "a measured one from the Crystallography Open Database"}, "ground_state": {"method": "r²SCAN+rVV10", "program": "dft", "energy_above_hull_meV_per_atom": 147, "magnetic_order": "none"}, "notes_on_the_results": {"notes": ["The bands are r²SCAN's, corrected by a fit to HSE06's own levels at 49 k-points. Near the edges the fit misses a point that is left out of it by about 8 meV, on average.", "The bands have a gap of 3.82 eV, against a gap of 2.39 eV in r²SCAN with spin–orbit coupling.", "Within 0.3 eV of their bottom, the conduction bands have minima at a point near k = (0.51, 0, −0.31) (2 valleys), at the zone-boundary point k = (0.5, 0, −0.5) (one valley, 0.02 eV higher) and at the zone-boundary point k = (0.5, 0, 0) (one valley, 0.15 eV higher). Here k is in the reciprocal axes of the conventional cell. Valleys with a barrier of under 15 meV between them count as one. Where two bands cross, the interpolation can make the crossing look like a valley.", "The sums count the calculated bands' states within 1.2 eV of the band edges, with BoltzTraP2's limit on the Fermi function's argument (fd._FD_XMAX) set to 60. For the second set, our script finds the mean squared velocity at each energy in bins of 0.005 meV, on up to eight randomly shifted k-meshes.", "BoltzTraP2 interpolated the bands from 1,296 k-points that symmetry leaves distinct, and misses further points near the edges by about 1 meV. The crystal's lattice planes lie up to 10.3 Å apart, so each k-point near a band edge was put on a line of 16 across the zone, at right angles to those planes. As a check, the sums were repeated with lines of half as many, and with a Fourier series that is smoother from one line to the next, each time with other random shifts. That changes the given tables of Seebeck coefficients and conductivities by 4% or less, with a coefficient's size taken as at least 86 μV/K and at most 500.", "The remaining notes are on the crystal's structure and ground state.", "Its volume ends 7% smaller than in the measured structure from which it began. The calculation leaves out thermal and zero-point expansion."]}, "run_times": {"this_property": ["r²SCAN single point (40 atoms, 28 k-points): 16 s on 4 vCPUs (AMD EPYC).", "r²SCAN single point (40 atoms, 108 k-points): 14 s on 16 vCPUs (AMD EPYC).", "r²SCAN single point with band energies, 4 runs (40 atoms, 28 k-points): from 9 s (bands at 15 k-points) to 16 s (bands at 72 k-points) on 16 vCPUs (AMD EPYC), summing to 46 s.", "r²SCAN+SOC single point with band energies, 8 runs (40 atoms, 28 k-points): from 16 s (bands at 28 k-points) to 85 s (bands at 68 k-points) on 16 vCPUs, summing to 4.9 min.", "Gaussian-process model of a hybrid's correction to the bands, 4 runs: 1 to 3 s each on 4 vCPUs (AMD EPYC), summing to 7 s.", "HSE06+SOC single point with band energies, 6 runs (40 atoms, 12 k-points, light settings): from 58 s (bands at 6 k-points) to 2.2 min (bands at 9 k-points) on 32 vCPUs, summing to 10 min.", "r²SCAN+SOC single point with band energies, 14 runs (40 atoms, 28 k-points): from 52 s to 3.3 min (both of those: bands at 72 k-points) on 16 vCPUs (Intel Xeon), summing to 30 min.", "BoltzTraP2, band interpolation and Boltzmann transport, 3 runs (40 atoms, 24 bands): from 54 s to 83 s (both of those: 1,296 irreducible k-points) on 4 vCPUs (AMD EPYC), summing to 3.3 min.", "BoltzTraP2, band interpolation and search for valleys (40 atoms, 24 bands, 293 irreducible k-points): 8 s on 4 vCPUs (AMD EPYC).", "Together these used 16 vCPU-hours."]}}